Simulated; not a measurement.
{"formula": "Ca3Zn2Al4", "space_group": "C2/m", "property": "surface energy and work function", "of": {"face": "(1 0 0)", "terminations": ["Ca, with Al at 0.63 Å beneath it as cut", "Zn, with Al at 0.71 Å beneath it as cut"]}, "method": {"name": "r²SCAN on a slab", "program": "dft", "known_error": "In our r²SCAN tests, work functions were 0.2 eV too low on average and up to 0.7 (37 faces of 16 crystals), and five elements' mean surface energies within 21% of measurement; compounds' are untested."}, "notes": ["The surface stress is rough: in our test on one face of a metal, it went from 0.8 to 1.9 N/m with the mesh and the thickness.", "The cut breaks 20.0 Ca–Al (3.11 to 3.36 Å), 10.0 Ca–Zn (3.15 to 3.28 Å), 5.0 Ca–Ca (3.63 to 3.72 Å), 2.5 Al–Al (3.05 Å) and 2.5 Zn–Al (2.67 Å) bonds per nm², for the two new faces together.", "The slab's two sides differ, so its energy and stress are their means, and any pair of numbers is in the order of the terminations.", "The slab is bare and stoichiometric. A learned potential (PET-OMat) chose its cut and starting positions, from which r²SCAN relaxed it, with its middle held. A reconstruction may have been missed, and no other thickness was tried."], "values": {"mean_surface_energy_J_per_m2": 0.89, "work_function_eV": [2.88, 3.68], "mean_tensile_surface_stress_averaged_over_directions_N_per_m": 0.3, "outer_atoms_move_out_from_slab_middle_A": [{"Ca": -0.08}, {"Zn": -0.64}]}, "structure": {"cell": {"a": 10.735, "b": 4.563, "c": 8.768, "beta": 112.55}, "sites": [["Ca", "2a", 0, 0, 0], ["Ca", "4i", 0.3217, 0, 0.3497], ["Zn", "4i", 0.407, 0, 0.7361], ["Al", "4i", 0.0211, 0, 0.3581], ["Al", "4i", 0.2583, 0, 0.9196]], "relaxed_in": "r²SCAN", "starting_structure": "a calculated one from the Alexandria database", "slab": {"atoms": 27, "thickness_A": 14.9, "surface_cell": {"a": 4.56, "b": 8.77, "gamma": 90.0}}}, "ground_state": {"method": "r²SCAN", "program": "dft", "energy_above_hull_meV_per_atom": 28, "magnetic_order": "none"}, "notes_on_the_results": {"notes": ["Another cut of this face gives 0.9 J/m², as the mean of its two sides."]}, "run_times": {"this_property": ["The learned potential PET-OMat, first guess at the structure, which DFT may not use (9 atoms): 7 s on 4 vCPUs (AMD EPYC).", "The learned potential PET-OMat, screening and relaxations of candidate slabs, 3 runs (at most 112 atoms): from 38 s (1 face) to 3.5 min (15 faces) on 16 vCPUs (Intel Xeon), summing to 5.0 min.", "r²SCAN relaxation in a fixed cell, 5 runs (cell with vacuum): from 41 s (27 atoms, 40 k-points, 6 steps) to 2.1 min (54 atoms, 24 k-points, 5 steps) on 16 vCPUs (Intel Xeon), summing to 6.1 min.", "r²SCAN single point, 9 runs: from 22 s (9 atoms, 1,296 k-points) to 1.8 min (54 atoms, 48 k-points, cell with vacuum) on 16 vCPUs, summing to 8.0 min.", "Together these used 5.1 vCPU-hours.", "These runs were for 5 cuts of its faces together."]}}